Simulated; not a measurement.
{"formula": "Y4IrZn3", "space_group": "P4/mmm", "property": "Bader charges", "method": {"name": "r²SCAN, with Bader's analysis of the density", "program": "our DFT code", "known_error": "In our tests on over 100 crystals, our DFT code's and VASP's mean charges of an element differed by 0.01 e in the median, and by about 0.3 e at most, in perchlorates, where our DFT code's match a calculation with all the electrons."}, "notes": ["Sites are numbered by element in the order of the structure's list, and are given only where an element's atoms differ by 0.05 e or more.", "A Bader charge is not an oxidation state: in a salt it's usually smaller, and in an alloy it also counts how the atoms share the space.", "Our own script averages the atoms' charges, and gives any maximum of the density on a bond between two like atoms of a non-metal or metalloid to those atoms.", "Electrons between the atoms, as in an electride, count as an atom's unless the density has a maximum there.", "The values leave out spin–orbit coupling."], "structure": {"cell": {"a": 3.518, "c": 14.147}, "sites": [["Y", "2g", 0, 0, 0.1157], ["Y", "2g", 0, 0, 0.3724], ["Ir", "1c", 0.5, 0.5, 0], ["Zn", "1d", 0.5, 0.5, 0.5], ["Zn", "2h", 0.5, 0.5, 0.2479]], "relaxed_in": "r²SCAN", "starting_structure": "a calculated one from the Alexandria database"}, "values": {"mean_charges_e": {"Y": 1.54, "Ir": -2.06, "Zn": -1.37}, "charges_of_unlike_sites_e": {"Y1": 1.62, "Y2": 1.47, "Zn1": -1.45, "Zn2": -1.33}, "mean_basin_volumes_Å3": {"Y": 16.5, "Ir": 29.4, "Zn": 26.6}}, "ground_state": {"method": "r²SCAN", "program": "our DFT code", "energy_above_hull_meV_per_atom": 33, "magnetic_order": "none"}, "run_times": {"this_property": ["Our DFT code, r²SCAN single point with Bader charges (8 atoms, 512 k-points): 19 s on 4 vCPUs (AMD EPYC)."]}}